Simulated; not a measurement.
{"formula": "ZrC", "space_group": "Fm-3m", "property": "the band gap in the modified Becke–Johnson potential, a semilocal stand-in for a hybrid", "method": {"name": "the mBJ potential, starting from the crystal as relaxed in r²SCAN", "program": "VASP 6.6.1", "run_in": "mBJ", "in_general": "Tran and Blaha's potential (2009) is made for gaps. It is self-consistent on the ground state's structure and magnetic order, without spin–orbit coupling. In our tests against measured gaps, it erred by 0.2 eV without bias for 29 common s–p semiconductors, where r²SCAN was 0.55 too low. mBJ averaged 0.7 too low for wide-gap insulators, 0.4 for empty d shells and 1.3 for copper(I). Open d shells can be far off. VASP gives the potential and its levels, and our own scripts find the band edges.", "caveats": ["The authors of mBJ fitted its two parameters to the measured band gaps of 23 solids, and this crystal may have been among them."]}, "structure": {"cell": {"a": 4.711}, "sites": [["Zr", "4a", 0, 0, 0], ["C", "4b", 0.5, 0.5, 0.5]], "relaxed_in": "r²SCAN", "starting_structure": "a measured one from the Crystallography Open Database"}, "values": {"band_gap_in_mBJ_in_eV": 0, "excess_of_the_least_direct_gap_over_the_band_gap_in_mBJ_in_eV": null}, "notes_on_the_results": {"notes": ["Band gap in mBJ, by VASP, on the structure that r²SCAN gave: none, so it is a metal.", "The potential's strength c, which follows from the cell's mean of |∇ρ|/ρ, is 1.19. Becke and Johnson's own potential has c = 1.", "Band gap in r²SCAN itself, by our DFT code in the ground state: none, so it is a metal."]}, "run_times": {"this_calculation": ["VASP, mBJ ground state and band-edge search (2 atoms, 10×10×10 k-mesh): 18 s on 16 vCPUs (AMD EPYC)."]}}